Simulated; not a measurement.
{"formula": "KNaNdTaO5", "space_group": "P4/nmm", "property": "point defect", "of": {"defect": "Na vacancy"}, "method": {"name": "HSE06 supercell at one k-point, with the atoms held where r²SCAN left them after a search in PBEsol, and corrected for its size", "program": "VASP 6.6.1, with our DFT code for the band gap and the permittivities, and pydefect 0.10.1 for the correction", "known_error": "This sort of defect wasn't checked systematically, but donors' levels deeper than 0.1 eV were 0.3 eV from measured ones on average, and anion vacancies' 0.5 eV; it binds localised holes less deeply than our study in r²SCAN, by up to 2 eV in the widest gaps."}, "notes": ["Charges from +3 to −1 were calculated, in a supercell of 72 atoms whose images lie 11.5 Å apart. There, at one mean-value k-point, away from Γ, VASP relaxed 15 defect structures with PBEsol, and then, with r²SCAN, the best at each charge that the defect held. A relaxation stops, often at its first step in the second functional, once it is predicted to gain under 4 meV more in the first or 8 meV in the second, and that gain is counted. One that runs out of steps may have up to 50 meV left. The size correction (after Kumagai and Oba) uses a static permittivity of 11.9 to 12.9 by axis.", "Each charge's spin was chosen at a k-point that splits degenerate levels, and in PBEsol unless another came close there, so a higher one may be the true one. Only the nearest neighbours are listed, so longer bonds may be left out.", "The remaining notes are on the crystal's structure and ground state.", "Nd is calculated as trivalent, with its 4f electrons held in the core, so their moment and levels are left out. Its PAW file is pslibrary's, regenerated with an added f projector that was set by agreement with VASP.", "The gap in r²SCAN is usually too narrow, but the 4f levels that are left out, above all Pr's and Tb's, can really lie inside a wide gap, and make the real one narrower still.", "The ground state's values with spin–orbit coupling are our DFT code's without it, plus the changes that VASP finds in r²SCAN, since our DFT code can't add it with our PAW files that hold 4f electrons in the core."], "caution": "Some of these results are doubtful; see the notes after them.", "structure": {"origin_choice": 2, "cell": {"a": 5.742, "c": 8.246}, "sites": [["K", "2a", 0.75, 0.25, 0], ["Na", "2c", 0.25, 0.25, 0.2409], ["Nd", "2b", 0.75, 0.25, 0.5], ["Ta", "2c", 0.25, 0.25, 0.7431], ["O", "2c", 0.25, 0.25, 0.9664], ["O", "8j", 0.0201, 0.0201, 0.6726]], "relaxed_in": "r²SCAN", "starting_structure": "a calculated one from the Materials Project"}, "values": {"host_band_gap_eV": 4.97, "stable_charges": null, "transition_levels": [{"charges": "+3/+2", "above_valence_band_eV": 0.43, "below_conduction_band_eV": 4.54}, {"charges": "+2/-1", "above_valence_band_eV": null, "below_conduction_band_eV": null}]}, "ground_state": {"method": "r²SCAN", "program": "our DFT code", "energy_above_hull_meV_per_atom": 0, "magnetic_order_without_4f_moments": "none"}, "notes_on_the_results": {"notes": ["VASP then ran HSE06 on five of the defect's structures and on the perfect cell, with the atoms held. Those are the states that were stable in r²SCAN or might become so, and the hybrid hasn't tested any other charge. The valence-band top is the perfect cell's highest level, moved by r²SCAN's step from its k-point to the true top, and the gap of 5.0 eV is HSE06's by our DFT code. These values leave out spin–orbit coupling, which hardly changes the ground state's gap. The 4f electrons of Nd are held in the core, so any band edge, level or trapping that they would bring is left out.", "The study in r²SCAN has these doubts. The closed shell at a charge of +1 came out unstable beside a stable open one, from whose structure it wasn't started. So a lower form or spin of it may have been missed, and its energy and levels aren't settled. By this method a hole also traps itself in the perfect crystal, by 0.81 eV, so no more than the rest of its depth binds it to the defect. The hybrid ran only on its structures, so a level beside a charge of +1 isn't settled here either.", "As the Fermi level rises through the gap, the defect's charge seems to go from +3 to +2, then −1. (+3/+2) lies 0.43 eV above the valence-band top and 4.54 eV below the conduction-band bottom. (+2/−1) isn't settled, and came out 1.02 eV above the valence-band top and 3.96 eV below the conduction-band bottom. It takes more than one electron at once (negative U), and there the charge +1 lies 0.88 eV higher and 0 lies 0.28 eV higher.", "Counting from the valence-band top, the study from r²SCAN's energies, in the same gap, has (+3/+2) at 0.48 eV; (+2/0) unsettled at 0.64 eV; (0/−1) at 1.16 eV. That study's energy at a charge of 0 isn't plain r²SCAN's, whose self-interaction tends to spread a carrier. The trapped hole's energy is taken from its orbital, as calculated in the same structure without that carrier. Not all of that study's levels are settled.", "At a charge of −1, its 5 nearest O (at first 2.26 to 2.31 Å away) move about 0.1 Å outwards. At a charge of +2, with one unpaired electron and 96% of the atoms' spin on two O, one O atom nearby moves 1.7 Å, and then has 1 O at 1.35 Å, while one other O atom moves 0.9 Å towards the site. At a charge of +3, with two unpaired electrons and 95% of the atoms' spin on two O, one O atom nearby moves 1.2 Å towards the site, and then has 1 O at 1.24 Å, while one other O atom moves 1.1 Å towards the site.", "At a charge of +3, HSE06 leaves a force of 2.0 eV/Å, net of any in the perfect cell, on an atom, so that state might gain up to some tenths of an eV by relaxing. With self-interaction taken out, the study in r²SCAN traps a hole 1.16 eV from the valence-band top, at a charge of 0. Methods can differ by half an eV or more on such a carrier, even on one structure.", "In the study in r²SCAN, the last hole at a charge of +3 is bound hardly more deeply, if at all, than one that traps itself in the perfect crystal, which gains 0.81 eV with its self-interaction avoided. So it may belong or pass to the host, and that charge may not be stable. In such a compound of Ta, HSE06's gap may be too wide as well as too narrow, and the levels' depths err with it."]}, "run_times": {"this_property": ["Our DFT code, r²SCAN single point (18 atoms, 36 k-points): 5 s on 4 vCPUs (AMD EPYC).", "Our DFT code, HSE06 single point (18 atoms, 32 k-points): 19 s on 16 vCPUs (AMD EPYC).", "Our DFT code, r²SCAN single point with band energies (18 atoms, 64 k-points, bands at 4 k-points): 15 s on 4 vCPUs (Intel Xeon).", "Our DFT code, r²SCAN DFPT Γ-point phonons, permittivity and Born charges with their ground state (18 atoms, 36 k-points): 2.6 min on 16 vCPUs (AMD EPYC).", "pydefect, finite-size charge corrections, 26 runs: 2 to 4 s each on 4 vCPUs, summing to 67 s.", "Its runs, timed or not, include those on the perfect crystal, and the semilocal search for the defect's structures."]}}